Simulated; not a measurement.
{"formula": "MnNi", "space_group": "Pm-3m", "property": "relaxed structure and ground state", "method": {"name": "r²SCANh", "program": "dft", "in_general": "The crystal is relaxed with density functional theory in a plane-wave PAW code, using r²SCANh, a hybrid of r²SCAN with a tenth of exact exchange, with spin. DFT starts from a learned potential's guess (PET-MAD or PET-OMat) where that lies near the starting structure, and from the starting structure too where the guess goes far. A few collinear magnetic orders are tried wherever a moment survives, and the relaxation keeps the starting symmetry unless such an order lowers it. All this is at 0 K, for perfectly ordered crystals, without zero-point energy, spin–orbit coupling, a Hubbard U or long-range dispersion forces. Here r²SCAN relaxes each crystal first and searches its magnetic orders. r²SCANh then relaxes it again on a coarser k-mesh, and its energy is corrected to the usual mesh by the change that r²SCAN shows between the two. That leaves an error of about 2 meV per atom in an insulator, and up to 20 in a metal. Where both functionals give a crystal no moments and a gap of over 0.15 eV, and r²SCAN shows that the coarser mesh displaces its structure, that is corrected in the same way.", "caveats": ["Elemental Ni's magnetic order and energy are in doubt, since its d orbitals have several states. In our tests in HSE06, a ferromagnet of lower symmetry lay 0.05 eV per atom below the cubic one that was compared.", "In a magnetic alloy or element, r²SCANh has several states of the d orbitals, and one of lower symmetry may lie below this one. In our tests in HSE06 one did in four of eight such metals, by 0.04 to 0.21 eV per atom. Opposed spins can themselves lower the symmetry and reach such a state, so the difference between the two orders may be off by as much."]}, "notes": ["In a magnetic alloy or element, r²SCANh has several states of the d orbitals, and one of lower symmetry may lie below this one. In our tests in HSE06 one did in four of eight such metals, by 0.04 to 0.21 eV per atom. Opposed spins can themselves lower the symmetry and reach such a state, so the difference between the two orders may be off by as much.", "r²SCANh began from r²SCAN's result, and ran on a coarser k-mesh. Its energy is corrected to the usual mesh by the change that r²SCAN shows between the two, which in a metal leaves it uncertain by 5 to 20 meV per atom.", "Elemental Ni's magnetic order and energy are in doubt, since its d orbitals have several states. In our tests in HSE06, a ferromagnet of lower symmetry lay 0.05 eV per atom below the cubic one that was compared."], "structure": {"cell": {"a": 2.938}, "sites": [["Mn", "1a", 0, 0, 0], ["Ni", "1b", 0.5, 0.5, 0.5]], "relaxed_in": "r²SCANh", "starting_structure": "a calculated one from the Open Quantum Materials Database", "before_relaxation": {"space_group": "P4/mmm", "cell": {"a": 2.703, "c": 3.289}, "sites": [["Mn", "1a", 0, 0, 0], ["Ni", "1d", 0.5, 0.5, 0.5]]}}, "values": {"volume_Å3_per_atom": 12.68, "density_g_per_cm3": 7.44, "formation_energy_eV_per_atom": -0.408, "band_gap_eV": 0.0, "magnetic_order": "ferromagnetic", "net_spin_moment_μB_per_formula_unit": 5.0, "largest_atomic_spin_moment_μB": 3.93}, "notes_on_the_results": {"notes": ["Relaxed MnNi: space group Pm-3m, 2 atoms in the primitive cell, 12.68 Å³ per atom, 7.44 g/cm³", "The crystal began in space group P4/mmm with 2 atoms in the primitive cell, and ended within 0.03 Å of this higher symmetry.", "Neighbours: Mn has 8 Ni at 2.54 Å and 6 Mn at 2.94 Å. Ni has 8 Mn at 2.54 Å and 6 Ni at 2.94 Å.", "DFT ends in this structure both from the starting structure and from a learned potential's guess. Those two relaxations were in r²SCAN, from whose result r²SCANh went on.", "Formation energy: −0.408 eV per atom, from antiferromagnetic δ-Mn (space group Im-3m, not its usual form) and ferromagnetic fcc Ni (space group Fm-3m).", "Magnetism: ferromagnetic, with a net moment of 5.00 μB per formula unit (μ₀M = 2.298 T). The moments within atomic spheres, whose radii are about 0.4 of each atom's shortest bond and so grow with it, are Mn 3.93, Ni 1.13 μB. r²SCAN searched the magnetic orders from 11 collinear starts, and its best with opposed spins was then relaxed in r²SCANh too. In r²SCANh that lies 159 meV per Mn or Ni atom above parallel spins, give or take 20 on these k-meshes. In r²SCAN itself, the best order with opposed spins lies 138 meV per Mn or Ni atom above parallel spins.", "r²SCAN had relaxed the crystal to 12.46 Å³ per atom.", "The first relaxation, in r²SCAN, raised the symmetry, so r²SCANh was also started from the starting structure. That start ended within 20 meV per atom of the first, which is too near to rank them on these k-meshes. The first one's result is given.", "Band gap (r²SCANh): none, so it is a metal."]}, "run_times": {"this_calculation": ["The learned potential PET-OMat, first guess at the structure, which DFT may not use (2 atoms): 12 s on 4 vCPUs (AMD EPYC).", "r²SCAN single point, 32 runs (spin-polarised): from 4 s (2 atoms, 320 k-points) to 20 s (8 atoms, 864 k-points) on 4 vCPUs (AMD EPYC), summing to 4.8 min.", "r²SCAN single point (8 atoms, 500 k-points, spin-polarised, light settings): 16 s on 16 vCPUs (Intel Xeon).", "r²SCAN relaxation, 3 runs (2 atoms, spin-polarised): from 6 s (1,296 k-points, 4 steps) to 20 s (3,564 k-points, 10 steps) on 4 vCPUs (AMD EPYC), summing to 37 s.", "r²SCAN relaxation, 7 runs (spin-polarised): from 10 s (4 atoms, 800 k-points, 5 steps) to 71 s (8 atoms, 507 k-points, 11 steps) on 16 vCPUs (Intel Xeon), summing to 2.9 min.", "r²SCAN single point, 2 runs (2 atoms, spin-polarised, light settings): 6 s (1,960 k-points) and 8 s (2,178 k-points) on 4 vCPUs (AMD EPYC).", "r²SCANh single point, 8 runs (spin-polarised): from 81 s (2 atoms, 2,000 k-points) to 3.9 min (4 atoms, 972 k-points) on 16 vCPUs (AMD EPYC), summing to 21 min.", "r²SCANh relaxation, 6 runs (spin-polarised): from 4.8 min (2 atoms, 2,000 k-points, 4 steps) to 32 min (4 atoms, 1,000 k-points, 7 steps) on 16 vCPUs, summing to 71 min.", "Together these used 26 vCPU-hours."]}}